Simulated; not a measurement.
{"formula": "La2Fe4Co13", "space_group": "R3m", "property": "electric field gradients and quadrupole couplings", "method": {"name": "r²SCAN", "program": "dft", "known_error": "In our tests on 74 crystals, none a known magnet or with a U, 83 quadrupole couplings lay typically 10% from the measured ones, but small ones can be far off, and in four salts with nearly degenerate d orbitals Fe's Mössbauer splittings were mostly 1.6 to 3 times too large."}, "notes": ["The gradients are for atoms at rest. Vzz is the tensor's principal value of largest size. A coupling is the size of eQVzz/h, for the isotope's tabulated quadrupole moment Q (Stone, IAEA, INDC(NDS)-0833, 2021). A site's number counts its element's sites in the structure's order.", "The gradients are those of the magnetic state, whose order, uneven filling of the orbitals or slight distortion can give a site a gradient or an asymmetry that the structure's symmetry forbids. Where it makes a site's atoms differ, the largest is given. An NQR line leaves out the hyperfine field of that order, which would split it.", "The remaining notes are on the crystal's structure and ground state.", "r²SCAN puts the magnetic metals Cr, Fe and Co too low in energy beside many of their compounds, so one that has been made can seem unstable, most of all where that element is among its competing phases.", "r²SCAN can give a metal moments that are too large, or that the real one lacks, and can choose the wrong order."], "caution": "Some of these results are doubtful; see the notes after them.", "values": {"sites": {"La1": {"Vzz_1e21_V_per_m2": 3.53, "asymmetry": 0.0, "isotope": "139La", "quadrupole_coupling_size_MHz": 17.6, "highest_NQR_line_MHz": 3.76}, "La2": {"Vzz_1e21_V_per_m2": 4.1, "asymmetry": 0.0, "isotope": "139La", "quadrupole_coupling_size_MHz": 20.4, "highest_NQR_line_MHz": 4.37}, "Fe1": {"Vzz_1e21_V_per_m2": 2.64, "asymmetry": 0.0}, "Fe2": {"Vzz_1e21_V_per_m2": 5.92, "asymmetry": 0.06}, "Co1": {"Vzz_1e21_V_per_m2": 4.23, "asymmetry": 0.0, "Vzz_axis": "along c (towards a neighbouring Fe)", "isotope": "59Co", "quadrupole_coupling_size_MHz": 42.9, "highest_NQR_line_MHz": 9.2}, "Co2": {"Vzz_1e21_V_per_m2": -5.63, "asymmetry": 0.43, "Vzz_axis": "at right angles to c", "isotope": "59Co", "quadrupole_coupling_size_MHz": 57.2, "highest_NQR_line_MHz": 12.0}, "Co3": {"Vzz_1e21_V_per_m2": -6.18, "asymmetry": 0.46, "Vzz_axis": "at right angles to c", "isotope": "59Co", "quadrupole_coupling_size_MHz": 62.8, "highest_NQR_line_MHz": 13.2}, "Co4": {"Vzz_1e21_V_per_m2": -4.41, "asymmetry": 0.89, "Vzz_axis": "towards a neighbouring Fe", "isotope": "59Co", "quadrupole_coupling_size_MHz": 44.8, "highest_NQR_line_MHz": 8.77}}}, "structure": {"cell": {"a": 8.463, "c": 12.432}, "sites": [["La", "3a", 0, 0, 0], ["La", "3a", 0, 0, 0.3222], ["Fe", "3a", 0, 0, 0.5719], ["Fe", "9b", 0.1702, 0.8298, 0.4962], ["Co", "3a", 0, 0, 0.757], ["Co", "9b", 0.1681, 0.8319, 0.1565], ["Co", "9b", 0.1688, 0.8312, 0.831], ["Co", "18c", -0.0022, 0.2806, 0.6617]], "relaxed_in": "r²SCAN", "starting_structure": "a guess, made by putting other elements into another crystal's structure, and relaxing or resizing it with learned potentials"}, "ground_state": {"method": "r²SCAN", "program": "dft", "energy_above_hull_meV_per_atom": 100, "magnetic_order": "ferromagnetic"}, "notes_on_the_results": {"notes": ["By Löwdin's projections, Co2's d orbitals hold 7.74 electrons, and dxy + dx²−y² − (dxz + dyz)/2 − dz² is −0.03, with z along the axis of Vzz; Co3's d orbitals hold 7.74 electrons, and dxy + dx²−y² − (dxz + dyz)/2 − dz² is −0.04, with z along the axis of Vzz; Co4's d orbitals hold 7.76 electrons, and dxy + dx²−y² − (dxz + dyz)/2 − dz² is −0.06, with z along the axis of Vzz. These counts move charge from anions to cations, so they compare only between sites with like neighbours, and to about 0.03 electron. A positive imbalance makes Vzz more positive, but uneven p orbitals, which aren't counted, often outweigh it.", "At La1, La2, Fe1 and Fe2, a coarser mesh of k-points may change the gradient by up to a quarter, or by 0.04 × 10²¹ V/m² where it is small.", "Where the asymmetry is near 1, Vzz's sign and axis say little."]}, "run_times": {"this_property": ["r²SCAN single point with electric field gradients, 2 runs (19 atoms, spin-polarised): 3.2 min (400 k-points) and 7.5 min (864 k-points) on 16 vCPUs (Intel Xeon).", "r²SCAN single point (19 atoms, 400 k-points, spin-polarised): 91 s on 16 vCPUs (AMD EPYC).", "Together these used 3.3 vCPU-hours."]}}